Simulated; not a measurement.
{"formula": "CaV2O6", "space_group": "C2/c", "property": "phonon spectrum", "method": {"name": "harmonic phonons by finite displacements in r²SCAN", "program": "The DFT code for the forces and phonopy 4.13 for the interpolation, with our own scripts for the force constants and sums", "known_error": "In our tests of r²SCAN on insulators without moments, the highest optical frequency at Γ, without any longitudinal shift, was typically 1.3% from the measured one (91 crystals) and the entropy at 298 K 1.2% (62), with nine in ten within about 6 and 4%, but one soft polar mode was 30% too low."}, "notes": ["The force constants are from frozen waves at 6 distinct wavevectors, on a superlattice that is at least 11 Å across. 4 further waves were calculated apart, and the interpolation doesn't use them.", "The LO–TO splitting is from Born charges and ε∞ found by perturbation theory with r²SCAN.", "The optical frequencies at Γ are without the shift of the longitudinal modes.", "The sums over the modes are given whether or not the crystal survives to each temperature, and leave out anharmonicity and thermal expansion.", "An instability between the calculated wavevectors could be missed, as could a weak one to a uniform strain.", "The Debye temperature is that of a Debye spectrum with the same mean frequency, and can lie far from the usual one, which rests on the sound waves.", "A negative frequency is an imaginary one.", "Wavevectors q are in the reciprocal axes of the conventional cell.", "The remaining notes are on the crystal's structure and ground state.", "In our tests on thirteen oxides of pentavalent V, the gap in r²SCAN was from 13% narrower than the measured one to 30% wider, and more often wider."], "caution": "Some of these results are doubtful; see the notes after them.", "values": {"has_imaginary_modes": false, "highest_frequency_cm-1": 1042, "optical_frequencies_at_gamma_cm-1": [43, 71, 81, 84, 99, 108, 111, 121, 133, 161, 174, 180, 200, 206, 218, 219, 243, 246, 261, 264, 272, 274, 280, 296, 306, 307, 333, 344, 355, 362, 371, 373, 380, 388, 417, 502, 533, 587, 590, 655, 660, 819, 834, 877, 911, 914, 920, 959, 962, 986, 987], "highest_longitudinal_frequency_at_gamma_cm-1": 1042, "frequencies_at_zone_boundary_cm-1": {"q = (1, 0, 0)": [33, 37, 56, 68, 74, 86, 87, 119, 133, 150, 171, 177, 184, 185, 189, 192, 196, 209, 217, 226, 253, 255, 262, 263, 264, 279, 299, 316, 317, 325, 341, 360, 361, 369, 376, 384, 388, 403, 528, 531, 586, 592, 656, 660, 827, 833, 875, 893, 935, 953, 966, 969, 976, 1040], "q = (1/2, 1/2, 1/2)": [33, 58, 59, 71, 83, 101, 105, 116, 140, 144, 156, 157, 184, 190, 193, 203, 209, 216, 219, 220, 239, 244, 249, 259, 270, 282, 301, 302, 309, 316, 354, 356, 357, 369, 382, 384, 393, 394, 532, 533, 558, 559, 789, 797, 819, 832, 888, 913, 915, 942, 971, 978, 983, 994], "q = (1/2, 1/2, 0)": [34, 43, 44, 57, 62, 84, 87, 100, 108, 122, 150, 158, 170, 182, 202, 204, 210, 222, 224, 233, 240, 249, 253, 269, 274, 278, 298, 312, 314, 323, 350, 350, 366, 370, 374, 382, 394, 415, 510, 531, 588, 590, 656, 660, 827, 834, 899, 909, 923, 941, 956, 972, 997, 1026], "q = (0, 0, 1/2)": [52, 52, 60, 60, 74, 74, 102, 102, 124, 124, 148, 148, 174, 174, 209, 209, 210, 210, 224, 224, 234, 234, 265, 265, 280, 280, 305, 305, 309, 309, 353, 353, 364, 364, 383, 383, 400, 400, 535, 535, 556, 556, 786, 786, 843, 843, 906, 906, 926, 926, 972, 972, 981, 981], "q = (1, 0, 1/2)": [56, 56, 70, 70, 99, 99, 134, 134, 156, 156, 163, 163, 186, 186, 200, 200, 217, 217, 222, 222, 238, 238, 248, 248, 257, 257, 306, 306, 316, 316, 349, 349, 371, 371, 384, 384, 388, 388, 532, 532, 558, 558, 797, 797, 813, 813, 895, 895, 937, 937, 966, 966, 1000, 1000]}, "dispersion_cm-1": {"(ζ, 0, 0)": {"ζ = 0": [0, 0, 0, 43, 71, 82, 84, 99, 108, 111, 122, 133, 161, 174, 183, 200, 206, 219, 221, 243, 246, 261, 264, 274, 280, 296, 296, 307, 329, 333, 348, 355, 362, 371, 379, 380, 388, 417, 509, 533, 587, 590, 655, 660, 819, 834, 911, 914, 920, 959, 962, 966, 986, 1003], "ζ = 1/2*": [38, 40, 47, 54, 69, 84, 96, 104, 104, 136, 138, 156, 162, 181, 185, 201, 206, 214, 224, 236, 242, 253, 261, 270, 275, 293, 299, 310, 324, 330, 343, 358, 362, 368, 375, 382, 393, 408, 517, 533, 587, 591, 655, 659, 822, 836, 895, 901, 930, 955, 968, 969, 972, 1026], "ζ = 1": [33, 37, 56, 68, 74, 86, 87, 119, 133, 150, 171, 177, 184, 185, 189, 192, 196, 209, 217, 226, 253, 255, 262, 263, 264, 279, 299, 316, 317, 325, 341, 360, 361, 369, 376, 384, 388, 403, 528, 531, 586, 592, 656, 660, 827, 833, 875, 893, 935, 953, 966, 969, 976, 1040]}, "(0, ζ, 0)": {"ζ = 0": [0, 0, 0, 43, 71, 81, 91, 99, 108, 111, 121, 133, 161, 176, 180, 200, 209, 218, 219, 243, 246, 261, 264, 272, 280, 296, 306, 307, 307, 333, 344, 355, 362, 371, 373, 380, 388, 428, 502, 533, 587, 590, 655, 660, 834, 835, 877, 911, 920, 937, 959, 986, 987, 1042], "ζ = 1/2*": [-7, 46, 46, 60, 72, 85, 88, 116, 123, 125, 135, 153, 162, 179, 187, 203, 212, 213, 229, 237, 246, 251, 261, 262, 277, 289, 299, 310, 314, 324, 350, 350, 366, 370, 374, 381, 390, 415, 512, 533, 588, 590, 656, 660, 831, 834, 876, 911, 930, 942, 955, 976, 986, 1041], "ζ = 1": [33, 37, 56, 68, 74, 86, 87, 119, 133, 150, 171, 177, 184, 185, 189, 192, 196, 209, 217, 226, 253, 255, 262, 263, 264, 279, 299, 316, 317, 325, 341, 360, 361, 369, 376, 384, 388, 403, 528, 531, 586, 592, 656, 660, 827, 833, 875, 893, 935, 953, 966, 969, 976, 1040]}, "(0, 0, ζ)": {"ζ = 0": [0, 0, 0, 43, 71, 82, 84, 99, 108, 111, 123, 133, 161, 174, 186, 200, 206, 218, 219, 243, 246, 261, 264, 274, 274, 280, 296, 307, 308, 333, 355, 356, 362, 371, 375, 380, 388, 417, 502, 533, 587, 590, 660, 819, 834, 846, 911, 914, 920, 952, 959, 962, 986, 987], "ζ = 1/4": [27, 35, 55, 57, 76, 90, 96, 113, 116, 125, 132, 144, 145, 164, 196, 197, 204, 219, 219, 234, 235, 263, 265, 273, 275, 282, 299, 303, 311, 323, 354, 357, 362, 366, 374, 388, 389, 411, 509, 538, 569, 581, 713, 814, 838, 845, 909, 914, 917, 942, 964, 967, 981, 988], "ζ = 1/2": [52, 52, 60, 60, 74, 74, 102, 102, 124, 124, 148, 148, 174, 174, 209, 209, 210, 210, 224, 224, 234, 234, 265, 265, 280, 280, 305, 305, 309, 309, 353, 353, 364, 364, 383, 383, 400, 400, 535, 535, 556, 556, 786, 786, 843, 843, 906, 906, 926, 926, 972, 972, 981, 981]}}, "density_of_states": {"bin_width_cm-1": 100, "percent_of_modes": [11, 17, 21, 20, 1, 7, 1, 2, 6, 12, 1]}, "mean_frequency_cm-1": 398, "mean_frequency_by_element_cm-1": {"Ca": 214, "V": 405, "O": 426}, "debye_temperature_of_the_mean_frequency_K": 763, "widest_gap_cm-1": 74, "branch_groups": [{"branches": 30, "range_cm-1": [0, 333], "kinetic_energy_percent": {"O": 60, "V": 21, "Ca": 19}}, {"branches": 8, "range_cm-1": [341, 428], "kinetic_energy_percent": {"O": 86, "V": 10}}, {"branches": 4, "range_cm-1": [502, 592], "kinetic_energy_percent": {"V": 50, "O": 49}}, {"branches": 12, "range_cm-1": [655, 1042], "kinetic_energy_percent": {"O": 77, "V": 23}}], "zero_point_energy_meV_per_atom": 74.0, "vibrational_free_energy_meV_per_atom": {"50 K": 74, "100 K": 71, "200 K": 60, "298 K": 42, "600 K": -48, "1000 K": -221}, "vibrational_entropy_J_per_K_mol_atoms": {"50 K": 2.3, "100 K": 6.3, "200 K": 14.4, "298 K": 21.0, "600 K": 35.4, "1000 K": 47.3}, "isochoric_heat_capacity_J_per_K_mol_atoms": {"50 K": 3.6, "100 K": 8.5, "200 K": 14.8, "298 K": 18.2, "600 K": 22.5, "1000 K": 24.0}, "isochoric_specific_heat_at_298_K_J_per_g_K": 0.687, "mean_on_site_force_constant_N_per_m": {"Ca": 128, "V": 783, "O": 257}, "rms_displacement_along_one_axis_at_298_K_Å": null, "rms_displacement_along_one_axis_at_0_K_Å": null, "rms_displacement_by_axis_at_298_K_Å": null}, "measured": ["Measured on Ca(VO3)2 (C2/m): heat capacity 166.8 J/(mol K) (single crystal, 298 K).", "Measured on CaV2O6 (C2/m): heat capacity 170.75 J/(mol K) (298 K).", "Measured on CaV2O6 (C2/m): heat capacity 166.2 J/(mol K) (295.93 K).", "Measured on CaV2O6 (C2/m): highest zone-centre phonon 958 cm⁻¹ (powder, Raman spectroscopy).", "Measured on Ca(VO3)2 (C2/m): standard entropy 19.9 J/(K·mol of atoms) (single crystal, 298 K).", "Measured on Ca(VO3)2 (C2/m): standard entropy 179.1 J/(mol K) (single crystal, 298 K)."], "structure": {"cell": {"a": 10.572, "b": 9.799, "c": 5.902, "beta": 109.81}, "sites": [["Ca", "4e", 0, 0.1074, 0.25], ["V", "8f", 0.2011, 0.4204, 0.2384], ["O", "8f", 0.1311, 0.0672, 0.6533], ["O", "8f", 0.1397, 0.4968, 0.4537], ["O", "8f", 0.1551, 0.2601, 0.2099]], "relaxed_in": "r²SCAN", "starting_structure": "a calculated one from the Alexandria database"}, "ground_state": {"method": "r²SCAN", "program": "dft", "energy_above_hull_meV_per_atom": 7, "magnetic_order": "none"}, "notes_on_the_results": {"notes": ["No mode is imaginary at the wavevectors that were calculated. Between them the interpolation dips to 38i cm⁻¹ in a few modes, which is probably its own error. Calculated directly at q = (0, 0, 1/4), where it gave 34i, the lowest mode is 27 cm⁻¹. At its other dips, calculated directly, the lowest mode is 31 cm⁻¹ at q = (1/3, 1/3, −1/3), 39 cm⁻¹ at q = (2/5, 0, −1/5), 40 cm⁻¹ at q = (3/8, 3/8, 1/4) and 19 cm⁻¹ at q = (0, 2/5, 0).", "The zone's boundary is listed only where a wave doubles the cell. The softest mode there has 55% of its kinetic energy on O and 44% on V. O moves furthest.", "The displacements are unsettled and may be far off, and the sums at 50 to 200 K are less sure than the rest, since they rest on the longest waves, which the interpolation makes too soft.", "The dispersion's lines are in the reciprocal axes of the conventional cell, and run from Γ up to the wave that doubles the primitive cell. A point with * is interpolated, which is least sure for the lowest branches, and can make a real mode imaginary. At ζ = 0 the longitudinal modes have their shift for that direction. Here the interpolation may well make the lowest modes too soft.", "The remaining notes are on the crystal's structure and ground state.", "The crystal lies 7 meV per atom above another structure of this formula, one from the Materials Project in space group C2/m."]}, "run_times": {"this_property": ["r²SCAN single point, 6 runs (18 atoms): from 17 s (45 k-points) to 30 s (48 k-points) on 4 vCPUs (AMD EPYC), summing to 2.1 min.", "r²SCAN single point, 247 runs: from 9 s (18 atoms, 4×4×4 k-mesh) to 1.7 min (144 atoms, 6 k-points) on 16 vCPUs, summing to 2.0 h.", "r²SCAN DFPT permittivity and Born charges with their ground state (18 atoms, 36 k-points, further k-points of its own for the field's response): 13 s on 16 vCPUs (AMD EPYC).", "phonopy, phonon spectrum and thermal properties from given force constants (18 atoms): 13 s on 4 vCPUs (Intel Xeon).", "phonopy, phonon density of states from given force constants (18 atoms): 4 s on 4 vCPUs (Intel Xeon).", "phonopy, phonon dispersion from given force constants (18 atoms): 2 s on 4 vCPUs (Intel Xeon).", "Together these used 32 vCPU-hours."]}}